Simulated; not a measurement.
{"formula": "SrWO4", "space_group": "I4_1/a", "property": "point defect", "of": {"defect": "Nd on Sr's site"}, "method": {"name": "HSE06 supercell at one k-point, with the atoms held where r²SCAN left them after a search in PBEsol, and corrected for its size, with the 4f electrons of Nd held in the core, as many as Nd³⁺ has", "program": "VASP 6.6.1, with our DFT code for the band gap and the permittivities, and pydefect 0.10.1 for the correction", "known_error": "This sort of defect wasn't checked systematically, but donors' levels deeper than 0.1 eV were 0.3 eV from measured ones on average, and anion vacancies' 0.5 eV; any level at which the 4f shell of Nd gains or loses an electron is missing, and so is any charge that needs one."}, "notes": ["Charges from +1 to −1 were calculated, in a supercell of 60 atoms whose images lie 10.5 Å apart. There, at one k-point, VASP relaxed nine defect structures with PBEsol, and then, with r²SCAN, the best at each charge that the defect held. A relaxation stops, often at its first step in the second functional, once it is predicted to gain under 4 meV more in the first or 8 meV in the second, and that gain is counted. One that runs out of steps may have up to 50 meV left. The size correction (after Kumagai and Oba) uses a static permittivity of 7.6 to 9.2 by axis.", "The 4f electrons of Nd are held in the core, so any band edge, level or trapping that they would bring is left out.", "Only the nearest neighbours are listed, so longer bonds may be left out.", "In such a compound of W, HSE06's gap may be too wide as well as too narrow, and the levels' depths err with it.", "The remaining notes are on the crystal's structure and ground state.", "In a wide-gap oxide of Ti, V, Nb, Ta, Mo or W, the gap in r²SCAN is typically 0 to 15% below the measured edge of absorption, by our tests."], "values": {"host_band_gap_eV": 6.05, "stable_charges": [1, 0], "further_charges_may_be_stable": true, "transition_levels": [{"charges": "+1/0", "above_valence_band_eV": 5.17, "below_conduction_band_eV": 0.88}]}, "structure": {"origin_choice": 2, "cell": {"a": 5.431, "c": 11.936}, "sites": [["Sr", "4a", 0, 0.25, 0.125], ["W", "4b", 0, 0.25, 0.625], ["O", "16f", 0.1411, 0.015, 0.7076]], "relaxed_in": "r²SCAN", "starting_structure": "a calculated one from the Materials Project"}, "ground_state": {"method": "r²SCAN", "program": "our DFT code", "energy_above_hull_meV_per_atom": 0, "magnetic_order": "none"}, "notes_on_the_results": {"notes": ["VASP then ran HSE06 on two of the defect's structures and on the perfect cell, with the atoms held. Those are the states that were stable in r²SCAN or might become so, and the hybrid hasn't tested any other charge. The valence-band top is the perfect cell's highest level, moved by r²SCAN's step from its k-point to the true top, and the gap of 6.0 eV is HSE06's by our DFT code. These values leave out spin–orbit coupling, which narrows the ground state's gap by 0.05 eV.", "As the Fermi level rises through the gap, the defect's charge goes from +1 to 0. (+1/0) lies 5.17 eV above the valence-band top and 0.88 eV below the conduction-band bottom. No negative state was found to be stable in the gap (but no starting structure put a second electron into the first one's distortion).", "Counting from the valence-band top, the study from r²SCAN's energies, in the same gap, has (+1/0) at 4.65 eV.", "At a charge of +1, it has 8 O at 2.48 Å, where Sr had 8 O at 2.58 to 2.62 Å. At a charge of 0, with one unpaired electron and 81% of the atoms' spin on one W, it has 8 O at 2.33 to 2.54 Å, where Sr had 8 O at 2.58 to 2.62 Å.", "The study in r²SCAN traps an electron 1.40 eV from the conduction-band bottom, at a charge of 0. Methods can differ by half an eV or more on such a carrier, even on one structure."]}, "run_times": {"this_property": ["Our DFT code, r²SCAN single point (12 atoms, 75 k-points): 4 s on 4 vCPUs (AMD EPYC).", "Our DFT code, HSE06 single point with band energies (12 atoms, 32 k-points, bands at 1 k-point): 25 s on 16 vCPUs (AMD EPYC).", "Our DFT code, r²SCAN single point with band energies (12 atoms, 128 k-points, bands at 4 k-points): 10 s on 4 vCPUs (Intel Xeon).", "Our DFT code, r²SCAN DFPT Γ-point phonons, permittivity and Born charges with their ground state (12 atoms, 75 k-points): 3.2 min on 16 vCPUs (AMD EPYC).", "pydefect, finite-size charge corrections, 18 runs: 2 to 3 s each on 4 vCPUs (AMD EPYC), summing to 44 s.", "Its runs, timed or not, include those on the perfect crystal, and the semilocal search for the defect's structures."]}}